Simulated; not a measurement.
{"formula": "Sm6US12", "space_group": "R-3", "property": "band gap", "method": {"name": "HSE06, without phonons or spin–orbit coupling, but for the values that name the coupling", "program": "our DFT code", "known_error": "In our three tests on gaps that end in an empty f level, HSE06 without spin–orbit coupling lay 0 to 1.1 eV above the measured optical gap."}, "notes": ["HSE06's band edges were sought on its k-mesh, at points where the ground state's bands lie at or near their edges, and where its own levels pointed to a narrower gap. So a place that symmetry doesn't fix is usually taken from those bands, and is only rough.", "Real 4f levels can lie within the gap, and absorb light below it.", "Coordinates of k are in the reciprocal axes of the conventional cell.", "The remaining notes are on the crystal's structure and ground state.", "Sm is calculated as trivalent, with its 4f electrons held in the core, so their moment and levels are left out. Its PAW file is pslibrary's, regenerated with an added f projector that was set by agreement with VASP.", "Sm's empty 4f level may really lie below the conduction band, and narrow the gap.", "The ground state's values with spin–orbit coupling are our DFT code's without it, plus the changes that VASP finds in r²SCAN, since our DFT code can't add it with our PAW files that hold 4f electrons in the core."], "caution": "The crystal's structure or ground state is in some doubt; see the notes after the results.", "values": {"band_gap_eV": 2.04, "gap_type": "indirect, but nearly direct", "valence_top_at": "near k = (0.07, 0.33, 0.27)", "conduction_bottom_at": "zone-boundary point k = (0, 1, 0.5)", "least_direct_gap_eV": 2.06, "least_direct_gap_at": "near k = (0.07, 0.33, 0.27)", "band_gap_with_spin_orbit_eV": 1.87, "least_direct_gap_with_spin_orbit_eV": 1.89}, "structure": {"cell": {"a": 12.034, "c": 11.432}, "sites": [["Sm", "18f", 0.0448, 0.2674, 0.6339], ["U", "3a", 0, 0, 0], ["S", "18f", 0.0312, 0.2175, 0.3942], ["S", "18f", 0.0515, 0.1981, 0.8797]], "relaxed_in": "r²SCAN+rVV10", "starting_structure": "a calculated one from the Alexandria database"}, "ground_state": {"method": "r²SCAN+rVV10", "program": "our DFT code", "energy_above_hull_meV_per_atom": 75, "band_gap_eV": 0.88, "band_gap_with_spin_orbit_eV": 0.7, "magnetic_order_without_4f_moments": "none"}, "notes_on_the_results": {"notes": ["The gap with spin–orbit coupling is HSE06's, less the 0.17 eV that the coupling takes from the gap in VASP's r²SCAN on this structure. That is only an estimate, and may be too wide, since VASP's band edges weren't searched for. The least direct gap with it is estimated in the same way. The coupling can't be added in our DFT code, since our PAW files with 4f electrons in the core are only scalar-relativistic.", "The remaining notes are on the crystal's structure and ground state.", "The ground state's band edges weren't searched for again with spin–orbit coupling, so its gap with that may be too wide."]}, "run_times": {"this_property": ["Our DFT code, HSE06 single point with band energies (19 atoms, 54 k-points, bands at 3 k-points): 4.0 min on 32 vCPUs (Intel Xeon)."]}}